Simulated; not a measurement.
{"formula": "CsTaVS5", "space_group": "P-1", "property": "effective masses", "method": {"name": "r²SCAN+rVV10 without spin–orbit coupling or phonons, as the bare bands' conductivity masses, averaged over each edge's carriers at 300 K", "program": "The DFT code and BoltzTraP2 26.3.1", "known_error": "We have no test on magnets or on bands as narrow as its holes', whose masses depend strongly on the functional, and whose real carriers often hop as small polarons."}, "notes": ["A carrier's mass is the harmonic mean over directions.", "The distance to the next band is the least at one k-point, among the states within 0.1 eV of the edge.", "The moments are held in their order, which a real crystal may have lost at 300 K. Another order, even of nearly the same energy, can halve or double a heavy mass.", "Values are capped at 50 mₑ. A heavier mass is only rough, and the interpolation's noise can make it far too light.", "The remaining notes are on the crystal's structure and ground state.", "Without a U, the gap in r²SCAN+rVV10 of a compound with moments on an open d shell can be several times too narrow.", "r²SCAN+rVV10 can choose the wrong magnetic order, or give one to a crystal that really has none."], "caution": "Some of these results are doubtful; see the notes after them.", "structure": {"cell": {"a": 7.125, "b": 7.552, "c": 8.992, "alpha": 64.34, "beta": 88.41, "gamma": 71.71}, "sites": [["Cs", "2i", 0.0981, 0.1672, 0.1812], ["Ta", "2i", 0.2574, 0.4647, 0.499], ["V", "2i", 0.4904, 0.5304, 0.1496], ["S", "2i", 0.0815, 0.2474, 0.5275], ["S", "2i", 0.187, 0.6799, 0.2007], ["S", "2i", 0.2726, 0.3624, 0.7974], ["S", "2i", 0.4234, 0.7213, 0.5285], ["S", "2i", 0.4289, 0.7605, 0.877]], "relaxed_in": "r²SCAN+rVV10", "starting_structure": "a calculated one from the Open Quantum Materials Database"}, "values": {"electron_mass_mₑ": 2.9, "electron_masses_by_direction_mₑ": {"along a": 1.2, "at 23° from b": 9.1, "at 14° from the normal to the ab plane": 20}, "electron_density_of_states_mass_mₑ": 3.8, "effective_density_of_conduction_states_at_300_K_per_cm3": 1.9e+20, "distance_to_the_next_conduction_band_of_its_spin_eV": 0.0, "hole_mass_mₑ": 13, "hole_masses_by_direction_mₑ": {"at 11° from c": 5.4, "at 13° from a": 22, "at 4° from the normal to the ac plane": "over 50"}, "hole_density_of_states_mass_mₑ": 9.7, "effective_density_of_valence_states_at_300_K_per_cm3": 7.6e+20, "distance_to_the_next_valence_band_of_its_spin_eV": 0.28}, "ground_state": {"method": "r²SCAN+rVV10", "program": "dft", "energy_above_hull_meV_per_atom": 50, "magnetic_order": "antiferromagnetic", "kind_of_order_is_decided_in_this_method": false}, "notes_on_the_results": {"notes": ["Holes: 5.40 mₑ at 11° from c, 22.3 at 13° from a and 160 at 4° from the normal to the ac plane, with a harmonic mean of 12.7. Their density-of-states mass, with all bands and valleys, is 9.70 mₑ. At the edge's own wavevector, the next band of its spin lies 0.32 eV lower. Among the states within 0.1 eV of the edge, that vertical distance falls to about 0.28 eV.", "The gap of these bands, 0.50 eV, is well under HSE06's, 1.43, but HSE06 can overstate the gaps of such compounds, so either may be the nearer.", "The real crystal may be a metal, without these band edges.", "The magnetic cell is twice as large as the crystal's primitive cell. That folds the bands, so the next band can be the same one, brought from another wavevector.", "The remaining notes are on the crystal's structure and ground state.", "The magnetic order is undecided, since the lowest states are too close to rank with confidence.", "The gap depends on the order: in r²SCAN+rVV10 and on the same k-points, another state, with a net moment of 1.0 μB per formula unit, has a gap that is 0.11 eV narrower."]}, "run_times": {"this_property": ["r²SCAN+rVV10 single point with band energies, 6 runs (32 atoms, 60 k-points, spin-polarised): from 1.8 min (bands at 42 k-points) to 9.2 min (bands at 320 k-points) on 16 vCPUs, summing to 27 min.", "BoltzTraP2, band interpolation and Boltzmann transport (32 atoms, 12 bands, 677 irreducible k-points): 27 s on 4 vCPUs (AMD EPYC).", "Together these used 7.3 vCPU-hours."]}}